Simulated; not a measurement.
{"material": "amorphous SiO₂/largely crystalline HfO₂ with an oxide layer of 75% La and 25% Al", "family": "dipole layers between amorphous silica and largely crystalline hafnia", "design": {"dopant": "La", "codopant": "Al", "share": 25}, "added_cations_1e14_per_cm2": {"Al": 1.81, "La": 5.44}, "method": "Learned potentials made this structure. NEP89 quenched the two films, and PET-MAD relaxed them, and then, with every mass set to 25 u, melted the middle of the stack at 5000 K, held it at 3200 K for 4.5 ps, cooled it to 1400 K in 9 ps and then to 100 K, and relaxed it. r²SCAN at 500 eV (PAW, Γ point, dipole correction) then relaxed it for up to 12 steps, towards 0.12 eV/Å. Atoms tagged 0 stayed where the potentials put them, and those tagged 2 moved as one body. The undoped stacks' and crystalline oxides' values were calculated beforehand in the DFT code, with the same PAW files. A threshold shift is the vacuum step of a blank, which is the same stack with a layer of HfO₂, less this stack's.", "check_against_measurements": "This method missed its check: for six elements, differences between mean shifts were 0.32 V off, where 0.25 was allowed and predicting no change gives 0.44. That supports a large change's direction, and not its size. The other quantities are unchecked. Measured with Al alone, in other stacks: +40 mV for each 10¹⁴/cm² (Suarez-Segovia et al., IEEE Electron Device Letters), and +0.12 V for 0.56 nm of its oxide (Zheng et al., IEEE Transactions on Electron Devices, 2022).", "limits": "There is no silicon channel, gate metal or fixed charge, and the layer was put at the interface by hand. The potentials have no explicit long-range electrostatics. PET-MAD's energies favour large dipoles more than r²SCAN's do, so it probably exaggerates differences between layers. The slab's free faces can set its gap. The melt's height is fixed by an assumed volume for each oxide, which the added thickness mostly repeats.", "note": "This is one small glass. Its step scatters from glass to glass by 0.6 to 1.2 V, depending on the layer, so only the mean of many is a prediction. A state's shares are as the DFT code divides it among the atoms, and another division would give other shares.", "zero_of_the_shifts": "The blank only adds HfO₂ to HfO₂, which should shift nothing, yet its vacuum step lies 0.26 ± 0.05 V from that of the stack with no layer, for an unknown cause. So the zero of these shifts is unsure by about that much, and those from the blank were mostly more negative than the measured ones.", "threshold_shift_of_all_cells_V": {"mean": -0.486, "standard_error": 0.073, "cells": 128, "mean_from_the_stack_with_no_layer": -0.221}, "r2SCAN": {"vacuum_step_hafnia_less_silica_eV": 0.009, "slab_gap_eV": 3.884, "highest_filled_state_shares": {"Si": 0.0, "O": 0.95, "Hf": 0.05, "La": 0.0, "Al": 0.0}, "lowest_empty_state_shares": {"Si": 0.22, "O": 0.67, "Hf": 0.02, "La": 0.09, "Al": 0.0}, "threshold_shift_V": -2.03, "largest_force_left_eV_per_angstrom": 0.085, "dopants": {"Al": {"effective_coordination_number": 3.96, "oxygen_bond_angstrom": 1.768, "share_of_its_oxygens_on_Si": 0.38, "share_of_its_oxygens_on_Hf": 0.25}, "La": {"effective_coordination_number": 5.07, "oxygen_bond_angstrom": 2.407, "share_of_its_oxygens_on_Si": 0.36, "share_of_its_oxygens_on_Hf": 0.5}}, "Si_O_Si_bridges": 43, "oxygens_on_one_Si": 9, "O_O_bonds": 0}, "structure_from_the_learned_potentials": {"cell_angstrom": [10.5, 10.5, 29.0], "elements": "Si O O Si O O Si O O O O O O O O O O O Si Si O Si O O O O Si Si O O Si O O Si Si O Si O Si Si O O O O Si Si O O O O O O O Si Si O O O Si Si Si O O Si O O O Si O O O Si O Hf Hf O Hf O O O Hf O O Hf O O O O O O Hf Hf Hf O O O O Hf O Hf Hf O O Hf Hf O O Hf O Hf Hf O Hf O Hf O Hf O O O O O Hf O O Hf O O O Hf O O O O O O O O O O O Hf O Hf La La O La La Al O O O O O O O O La La O O O Al", "tags": "11011001011100100110111101100100010001010000011110010010001101101000101011122212211221222112121122221112122112222112111122112212112121122122111211111111111111111111", "positions_angstrom": [[5.68, 10.25, 10.925], [3.082, 6.587, 9.719], [6.627, 9.704, 5.276], [10.164, 0.084, 10.58], [7.13, 6.458, 12.305], [6.718, 4.893, 7.47], [4.509, 2.993, 8.183], [5.897, 2.909, 9.025], [7.6, 8.615, 7.568], [10.368, 3.161, 15.066], [5.338, 6.375, 10.505], [9.264, 9.356, 9.652], [5.556, 5.339, 5.133], [1.045, 4.351, 5.794], [6.888, 10.074, 9.793], [8.348, 3.036, 8.133], [1.243, 9.675, 5.407], [7.413, 4.835, 10.018], [0.128, 5.621, 10.761], [0.204, 8.68, 6.184], [5.739, 9.083, 11.992], [6.469, 1.709, 13.375], [1.36, 5.29, 11.723], [0.217, 7.008, 9.854], [4.457, 6.346, 7.252], [5.468, 2.877, 13.747], [3.852, 6.262, 11.162], [7.862, 9.688, 6.353], [9.864, 2.401, 6.096], [10.257, 4.314, 9.901], [4.021, 10.445, 8.293], [7.293, 3.114, 5.685], [2.915, 6.08, 5.16], [0.576, 2.936, 9.679], [3.371, 5.82, 8.315], [4.822, 3.277, 6.604], [7.117, 3.914, 8.714], [0.993, 9.632, 10.271], [1.555, 5.878, 6.049], [6.889, 6.226, 10.698], [3.652, 4.265, 8.733], [3.831, 10.454, 5.172], [1.917, 5.953, 7.63], [3.85, 1.557, 8.382], [6.113, 4.17, 6.131], [2.33, 3.952, 11.909], [7.628, 7.442, 9.902], [9.144, 7.39, 13.705], [6.196, 1.095, 11.813], [1.891, 1.73, 6.025], [5.171, 9.845, 7.311], [1.806, 2.898, 10.726], [8.015, 0.734, 6.842], [0.844, 2.901, 6.53], [8.544, 6.066, 13.032], [9.223, 9.119, 5.675], [2.683, 10.059, 7.457], [0.941, 3.118, 8.143], [0.26, 8.515, 9.335], [7.697, 8.855, 9.173], [2.395, 0.167, 5.97], [3.461, 7.215, 12.367], [8.262, 4.959, 14.138], [8.362, 2.306, 6.662], [4.375, 10.138, 9.876], [4.749, 7.971, 5.254], [0.517, 7.113, 5.792], [4.431, 6.442, 5.638], [9.607, 0.084, 12.042], [0.293, 8.938, 7.791], [10.252, 1.526, 9.878], [5.069, 9.499, 5.712], [6.138, 0.397, 14.36], [6.168, 2.108, 19.785], [8.987, 0.198, 18.242], [3.677, 9.122, 22.048], [4.795, 7.374, 22.336], [6.16, 0.371, 23.809], [5.133, 7.329, 20.03], [3.676, 5.627, 22.048], [4.792, 0.372, 22.334], [9.21, 7.156, 16.397], [7.494, 0.5, 19.618], [7.458, 9.116, 23.437], [3.677, 2.124, 22.046], [10.478, 7.573, 20.109], [8.928, 5.62, 22.048], [6.204, 2.116, 21.85], [8.602, 0.366, 23.859], [5.349, 5.568, 18.029], [9.294, 7.286, 18.496], [2.21, 9.121, 23.441], [3.756, 4.03, 18.302], [3.353, 3.874, 23.86], [10.029, 3.695, 20.18], [7.904, 5.771, 18.25], [8.602, 3.865, 23.858], [4.792, 3.875, 22.334], [8.607, 7.368, 23.865], [7.455, 2.116, 23.435], [3.886, 0.161, 18.451], [10.235, 0.31, 20.184], [2.218, 3.187, 13.298], [2.207, 2.123, 23.436], [4.052, 7.277, 18.034], [0.911, 3.873, 23.81], [8.929, 9.116, 22.048], [1.09, 9.242, 19.703], [8.027, 3.818, 16.479], [10.046, 7.368, 22.34], [10.042, 3.868, 22.335], [0.958, 9.111, 21.857], [7.458, 5.617, 23.437], [9.982, 2.045, 18.106], [6.607, 8.979, 19.784], [3.359, 7.375, 23.867], [0.807, 2.202, 19.754], [7.938, 8.86, 18.19], [4.793, 2.095, 18.304], [2.854, 8.758, 18.777], [6.206, 9.114, 21.853], [6.165, 7.368, 23.81], [6.231, 9.958, 16.28], [4.278, 0.184, 16.443], [6.161, 3.871, 23.808], [2.207, 5.623, 23.44], [7.419, 3.634, 19.476], [0.954, 2.116, 21.852], [7.689, 0.651, 16.802], [9.06, 3.93, 18.279], [6.205, 5.618, 21.852], [5.013, 3.953, 20.187], [0.955, 5.617, 21.854], [10.388, 5.362, 17.919], [2.274, 3.376, 19.311], [3.353, 0.374, 23.859], [8.927, 2.115, 22.044], [2.09, 0.619, 19.173], [0.916, 7.367, 23.815], [0.912, 0.373, 23.81], [4.985, 0.273, 20.199], [6.488, 5.613, 19.76], [5.413, 9.164, 18.114], [10.043, 0.367, 22.335], [7.72, 9.286, 13.261], [3.149, 8.45, 14.269], [2.341, 0.174, 14.16], [0.279, 1.088, 13.985], [3.692, 2.022, 14.854], [8.644, 3.372, 14.896], [4.3, 7.542, 16.115], [7.715, 7.305, 20.114], [10.437, 9.204, 18.059], [6.845, 8.401, 15.234], [3.746, 4.66, 11.569], [9.761, 9.717, 14.809], [3.079, 3.597, 16.459], [9.391, 5.744, 11.738], [1.246, 5.141, 16.111], [7.054, 6.122, 16.096], [8.031, 2.101, 13.744], [1.222, 7.355, 15.082], [2.735, 5.822, 17.957], [10.088, 8.03, 15.149]]}, "structure_after_r2SCAN": {"cell_angstrom": [10.5, 10.5, 29.0], "elements": "Si O O Si O O Si O O O O O O O O O O O Si Si O Si O O O O Si Si O O Si O O Si Si O Si O Si Si O O O O Si Si O O O O O O O Si Si O O O Si Si Si O O Si O O O Si O O O Si O Hf Hf O Hf O O O Hf O O Hf O O O O O O Hf Hf Hf O O O O Hf O Hf Hf O O Hf Hf O O Hf O Hf Hf O Hf O Hf O Hf O O O O O Hf O O Hf O O O Hf O O O O O O O O O O O Hf O Hf La La O La La Al O O O O O O O O La La O O O Al", "tags": "11011001011100100110111101100100010001010000011110010010001101101000101011122212211221222112121122221112122112222112111122112212112121122122111211111111111111111111", "positions_angstrom": [[5.596, 10.196, 10.829], [3.009, 6.609, 9.692], [6.627, 9.704, 5.276], [10.105, 0.09, 10.59], [6.988, 6.464, 12.232], [6.718, 4.893, 7.47], [4.509, 2.993, 8.183], [5.902, 2.902, 9.008], [7.6, 8.615, 7.568], [9.927, 3.113, 15.007], [5.244, 6.349, 10.4], [9.201, 9.39, 9.618], [5.556, 5.339, 5.133], [1.045, 4.351, 5.794], [6.804, 10.134, 9.682], [8.348, 3.036, 8.133], [1.243, 9.675, 5.407], [7.376, 4.857, 9.998], [0.01, 5.624, 10.742], [0.204, 8.68, 6.184], [5.77, 8.961, 11.783], [6.136, 1.613, 13.295], [1.271, 5.365, 11.682], [0.079, 7.009, 9.828], [4.457, 6.346, 7.252], [5.182, 2.825, 13.646], [3.78, 6.311, 11.138], [7.862, 9.688, 6.353], [9.864, 2.401, 6.096], [10.198, 4.306, 9.874], [4.021, 10.445, 8.293], [7.293, 3.114, 5.685], [2.915, 6.08, 5.16], [0.558, 2.95, 9.681], [3.371, 5.82, 8.315], [4.822, 3.277, 6.604], [7.117, 3.914, 8.714], [0.914, 9.608, 10.3], [1.555, 5.878, 6.049], [6.792, 6.247, 10.632], [3.652, 4.265, 8.733], [3.831, 10.454, 5.172], [1.917, 5.953, 7.63], [3.85, 1.557, 8.382], [6.113, 4.17, 6.131], [2.233, 4.03, 11.925], [7.555, 7.465, 9.866], [8.995, 7.4, 13.595], [5.931, 1.043, 11.725], [1.891, 1.73, 6.025], [5.171, 9.845, 7.311], [1.784, 2.966, 10.724], [8.015, 0.734, 6.842], [0.844, 2.901, 6.53], [8.38, 6.063, 12.974], [9.223, 9.119, 5.675], [2.683, 10.059, 7.457], [0.941, 3.118, 8.143], [0.187, 8.518, 9.335], [7.638, 8.885, 9.163], [2.395, 0.167, 5.97], [3.401, 7.294, 12.317], [8.005, 4.927, 14.025], [8.362, 2.306, 6.662], [4.27, 10.065, 9.846], [4.749, 7.971, 5.254], [0.517, 7.113, 5.792], [4.431, 6.442, 5.638], [9.473, 0.069, 12.018], [0.293, 8.938, 7.791], [10.255, 1.526, 9.89], [5.069, 9.499, 5.712], [5.715, 0.301, 14.237], [5.59, 1.83, 19.523], [8.421, -0.066, 18.026], [3.065, 8.848, 21.789], [4.182, 7.1, 22.078], [5.547, 0.097, 23.55], [4.553, 7.061, 19.788], [3.063, 5.354, 21.79], [4.18, 0.099, 22.075], [8.725, 6.958, 16.188], [6.918, 0.213, 19.419], [6.846, 8.842, 23.179], [3.065, 1.851, 21.788], [9.91, 7.304, 19.859], [8.315, 5.346, 21.79], [5.591, 1.843, 21.592], [7.99, 0.093, 23.601], [4.8, 5.292, 17.82], [8.742, 7.009, 18.254], [1.597, 8.847, 23.183], [3.187, 3.784, 18.133], [2.741, 3.601, 23.602], [9.428, 3.416, 19.913], [7.339, 5.52, 18.007], [7.99, 3.591, 23.6], [4.18, 3.602, 22.076], [7.995, 7.095, 23.607], [6.842, 1.842, 23.176], [3.294, -0.101, 18.202], [9.638, 0.033, 19.919], [2.024, 3.325, 13.331], [1.594, 1.849, 23.178], [3.535, 7.021, 17.861], [0.298, 3.599, 23.552], [8.316, 8.842, 21.789], [0.516, 8.972, 19.453], [7.417, 3.618, 16.229], [9.434, 7.094, 22.081], [9.43, 3.594, 22.076], [0.345, 8.838, 21.598], [6.845, 5.344, 23.179], [9.408, 1.775, 17.839], [6.05, 8.72, 19.562], [2.746, 7.101, 23.609], [0.213, 1.933, 19.503], [7.333, 8.609, 17.894], [4.228, 1.818, 18.01], [2.28, 8.496, 18.521], [5.593, 8.841, 21.594], [5.553, 7.095, 23.552], [5.736, 9.684, 16.149], [3.73, -0.188, 16.171], [5.548, 3.598, 23.55], [1.594, 5.35, 23.182], [6.836, 3.365, 19.208], [0.341, 1.843, 21.594], [7.07, 0.492, 16.674], [8.488, 3.674, 18.014], [5.592, 5.344, 21.594], [4.431, 3.658, 19.937], [0.343, 5.343, 21.596], [9.814, 5.114, 17.693], [1.691, 3.096, 19.093], [2.74, 0.1, 23.6], [8.314, 1.842, 21.786], [1.488, 0.348, 18.89], [0.303, 7.094, 23.557], [0.299, 0.099, 23.551], [4.363, 0.043, 19.947], [5.943, 5.329, 19.523], [4.835, 8.928, 17.931], [9.43, 0.093, 22.076], [7.504, 9.27, 13.247], [2.786, 8.406, 14.26], [1.972, 0.144, 13.999], [-0.075, 1.022, 14.074], [3.42, 1.883, 14.768], [8.217, 3.3, 14.727], [4.022, 7.231, 15.953], [7.14, 7.051, 19.868], [9.872, 8.927, 17.809], [6.435, 8.245, 15.014], [3.66, 4.728, 11.599], [9.398, 9.661, 14.908], [2.547, 3.373, 16.283], [9.276, 5.672, 11.729], [0.78, 4.97, 15.907], [6.455, 5.94, 15.87], [7.71, 1.958, 13.634], [0.889, 7.326, 15.107], [2.2, 5.585, 17.788], [9.743, 7.958, 15.173]]}, "run_times": ["melt and quench of 2 cells with the learned potential PET-MAD, 64 runs (164 atoms): 2,437 to 4,564 s each on 4 vCPUs (AMD EPYC, Intel Xeon).", "r²SCAN relaxation, 128 runs (164 atoms): 139 to 1,220 s each on 16 vCPUs (AMD EPYC, Intel Xeon).", "HSE06 single point, 4 runs (164 atoms): 522 to 1,167 s each on 16 vCPUs (AMD EPYC, Intel Xeon)."]}